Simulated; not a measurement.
{"property": "adsorption energy", "adsorbate": "SiMe3(OMe)", "adsorbate_name": "methoxytrimethylsilane", "adsorbate_formula": "C4H12OSi", "surface": "bare Ru(0001)", "series": ["Adsorption of trimethylsilyl compounds, Me3SiX, on bare Ru(0001), changing the group X", "Adsorption of SiMe3(OMe) on the close-packed faces of bare metals, changing the metal", "Adsorption of SiMe3(OMe) on the metals, nitrides and oxides that meet in selective deposition, changing the surface", "Adsorption of SiMe3(OMe) on Ru(0001), changing how the surface is ended"], "definition": "The energy of the slab with one adsorbate, less those of the relaxed clean slab and the free adsorbate, so that a negative one means binding. It has no zero-point, thermal or spin–orbit term.", "method": "Plane-wave PAW DFT, with a dipole correction and Gaussian smearing of 0.2 eV, extrapolated to none. r²SCAN+rVV10 relaxed the slabs at a cutoff of 570 eV with a shifted 2×2 mesh, and their energies are single points with a shifted 3×3 mesh. rev-vdW-DF2 and vdW-DF2 each relaxed the lowest structure and its references again, with no search of its own (so a looser form may be lower in it) and with the slab scaled to its own lattice, at 510 eV (570 for vdW-DF2). The free adsorbate is in a box, at Γ with 0.01 eV of smearing, relaxed from a conformer that the learned potential OrbMol chose. The DFT code's cutoffs are the middle of a smooth edge, and its single points have its search for lower electronic states. The slab's runs have no spin.", "slab": "The slab was cut from the bulk crystal, with 4 atomic layers. The lowest 2 are held at the bulk's places. Its cell has 64 Ru, and one adsorbate on one side, which is 0.99 per nm².", "search": "The learned potential PET-MAD with D3 and another learned potential proposed poses from 240 starts and 48 further moves. DFT took a few steps in 10 trials, and went on to relax 5. The search was for the whole molecule, and didn't look for its reactions, whose products may lie much lower. Starts were put in contact, so a barrier may lie between the gas and a structure here.", "known_errors": "Against 16 measured energies of NH₃ and small organic molecules on Cu, Ag, Au and Pt, r²SCAN+rVV10 failed our check. It missed them by 0.22 eV on average (31% of their mean), always binding too strongly, and changes between like cases by 0.22 eV (42%). The other methods' errors in the energies were 11% in rev-vdW-DF2, 34% in vdW-DF2 and 55% in RPBE (4 cases). None of those adsorbates had Si. Against the RPA on its own structures, on Cu, Ru, Mo and TiN, r²SCAN+rVV10 bound molecules more strongly by 0.42 eV on average (44%, in 38 cases), and atoms and radicals by 0.45 eV (12%, in 17). rev-vdW-DF2 did so by 21% and 13%. In 70 random cases, two searches that were at least as thorough as this one differed by over 0.05 eV in five (by up to 1.2 eV, or about 50%), and in a sixth only one of them found a minimum with the molecule whole. So a lower structure is missed in a few per cent or more. In 25 cases, 1.3 to 2 times the area moved the energy by 0.02 eV on average (1%), and 0.19 at most. On ten metallic faces two more held layers moved CO's and O's energies by 0.06 eV on average (2%), and by 0.13 at most.", "adsorption_energy_eV": {"r²SCAN+rVV10": -1.04, "rev-vdW-DF2": -0.77, "vdW-DF2": -0.54}, "agreement": "The 3 functionals agree on the sign. They span 0.50 eV, or 48% of r²SCAN+rVV10's value.", "log10_of_the_desorption_rate_per_s": {"about": "Only an estimate, which takes the binding energy for the barrier. Its prefactor of 1e16 per second is assumed, and could be off by two or three powers of ten. Each 0.1 eV of error in the energy is about another, and r²SCAN+rVV10 mostly binds too strongly, so the true rate is probably higher, and may lie outside the range. A reaction may come first.", "150 °C": {"r²SCAN+rVV10": 4, "range_over_the_functionals": [4, 10]}, "300 °C": {"r²SCAN+rVV10": 7, "range_over_the_functionals": [7, 11]}}, "in_r²SCAN+rVV10": {"geometry": {"about": "A bond here is a distance within 0.4 Å of the sum of two covalent radii, or 0.3 Å with H.", "binding": "Its O is bonded to 1 Ru of the surface.", "bonds_to_the_surface": {"adsorbate O (which had bonds to 1 C and 1 Si) to surface Ru": {"ang": [2.33], "bond_index_ICOBI": [0.18]}}, "height_of_its_lowest_O_over_the_outermost_Ru_ang": 2.38, "its_most_changed_bonds_free_and_adsorbed_ang": {"Si–O": [[1.653, 1.698]], "C–H": [[1.092, 1.119], [1.09, 1.103], [1.092, 1.097], [1.096, 1.093]], "C–O": [[1.413, 1.435]]}, "angles_free_and_adsorbed_deg": {"at its bonded O": [[122.8], [115.6]]}, "largest_move_in_the_slab_but_for_H_ang": {"Ru": 0.07}, "shortest_distance_to_its_periodic_images_ang": 5.36}, "parts_of_the_energy_eV": {"straining_the_slab": 0.07, "straining_the_adsorbate": 0.13, "between_its_periodic_images_without_the_slab": 0.0, "joining_the_two_in_those_shapes": -1.24}, "rVV10's_term_within_the_whole_eV": -0.62, "bader_charges_e": {"net_on_the_adsorbate's_atoms": -0.02, "at_its_closest_bonds_before_and_after": {"adsorbate O (which had bonds to 1 C and 1 Si)": [-1.42, -1.38], "surface Ru": [-0.06, 0.1]}}, "dipole_of_the_free_adsorbate_debye": 0.98, "work_function_clean_and_covered_eV": [5.15, 3.73], "d_band_centre_of_the_clean_site_from_the_fermi_level_eV": {"Ru": -1.59}, "other_relaxed_structures": [{"binding": "1 of its H is bonded to 1 Ru of the surface.", "closest_bonds": ["adsorbate H (which had bonds to 1 C) to surface Ru, 2.06 Å"], "energy_from_the_same_zero_eV": -0.72}], "structure": {"about": "In Å, from the slab's nearest atom, with z along the outward normal.", "cell_ang": [[10.788, 0.0, 0.0], [-5.394, 9.343, 0.0], [0.0, 0.0, 27.0]], "adsorbate": ["Si 1.72 -0.44 3.47", "C 2.09 0.39 5.09", "H 1.22 0.32 5.74", "H 2.31 1.45 4.95", "H 2.93 -0.06 5.63", "C 0.11 0.21 2.81", "H -0.28 -0.47 2.01", "H -0.68 0.18 3.56", "H 0.19 1.24 2.45", "C 1.70 -2.29 3.64", "H 0.99 -2.59 4.41", "H 2.68 -2.69 3.92", "H 1.40 -2.78 2.71", "C 4.28 -0.16 2.81", "O 2.93 0.01 2.36", "H 4.38 0.15 3.86", "H 4.93 0.50 2.21", "H 4.60 -1.20 2.70"], "nearest_atoms_of_the_slab": ["Ru 0.00 0.00 0.00", "Ru 2.73 -0.01 0.04", "Ru 5.44 0.00 -0.03", "Ru 1.37 -2.37 -0.02", "Ru -1.34 -2.36 -0.02", "Ru 1.38 2.37 -0.03", "Ru 4.07 -2.37 -0.03", "Ru 4.07 2.37 -0.03", "Ru -1.34 2.35 -0.03", "Ru -2.69 -0.01 -0.03", "Ru 6.77 2.34 -0.02", "Ru 2.72 -4.67 -0.03", "Ru 0.02 -4.67 -0.02", "Ru 6.77 -2.34 -0.02"]}}, "as_the_other_functionals_relaxed_it": {"rev-vdW-DF2": {"lattice_longer_by_percent": 0.5, "bond_from_its_O_to_Ru_ang": 2.37}, "vdW-DF2": {"lattice_longer_by_percent": 3.6, "binding": "No atom of it is within bonding distance of the surface, and it has no ordinary hydrogen bond.", "distance_from_its_O_to_Ru_ang": 2.84}}, "orbital_levels_from_the_vacuum_eV": {"about": "An empty level within 1.2 eV of the vacuum is left out.", "r²SCAN+rVV10": {"free_adsorbate": {"highest_filled": -6.44}}}, "runs_below": "They are those on the slab with its adsorbate, and any that ran out of memory. The references' had like inputs, and are left out with their warnings. The first steps were stopped after six on purpose, which the DFT code can call a failure.", "run_times": ["relaxations with a learned potential, and not DFT (82 atoms): 31 s on one shared H100.", "search for poses with the learned potential PET-MAD-S 1.6.0 and D3 (82 atoms): 1,016 s on 16 vCPUs (AMD EPYC).", "r²SCAN+rVV10 first steps from several poses in the DFT code, 3 runs (82 atoms): 615 to 1,114 s each on 8 vCPUs (AMD EPYC).", "r²SCAN+rVV10 relaxation, 4 runs (82 atoms): 140 to 1,022 s each on 8 vCPUs (AMD EPYC).", "r²SCAN+rVV10 single point, 3 runs (82 atoms): 401 to 596 s each on 8 vCPUs (AMD EPYC).", "rev-vdW-DF2 relaxation (82 atoms): 469 s on 8 vCPUs (AMD EPYC).", "rev-vdW-DF2 single point (82 atoms): 112 s on 8 vCPUs (AMD EPYC).", "vdW-DF2 relaxation (82 atoms): 344 s on 8 vCPUs (AMD EPYC).", "vdW-DF2 single point (82 atoms): 125 s on 8 vCPUs (AMD EPYC)."]}